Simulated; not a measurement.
{"formula": "Y2ScInN", "space_group": "P4/mmm", "property": "relaxed structure and formation energy", "method": {"name": "r²SCAN", "program": "dft", "known_error": "On compounds other than oxides and halides in our tests, it missed measured formation enthalpies by 0.06 eV per atom and volumes by 1.6% on average. Its competing phases and elements may have used any of our builds. Put on one zero, their energies agreed within 0.13 meV per atom in nine of ten, but about one magnetic run in fifty ended in another state."}, "notes": ["A learned potential took the relaxation's first steps, and DFT finished it. No distortion of lower symmetry was looked for, except any that an order of spins or orbitals brings, so the crystal may be unstable against one.", "The hull is built from a list of measured and predicted phases of these elements, in the same method. Most of those were relaxed by a learned potential and then loosely by DFT, which in a few left the potential's cell as it was.", "In our tests the cohesive energies of 22 transition metals missed by 0.4 eV per atom on average, and a compound carries its elements' errors in proportion.", "The states at the Fermi level are averaged over about 0.1 eV.", "Our list of phases has no other structure of this formula, so none was compared."], "values": {"formation_energy_eV_per_atom": -1.187, "energy_above_hull_meV_per_atom": 23, "cohesive_energy_eV_per_atom": 5.08, "band_gap_eV": 0.0, "states_at_fermi_level_per_eV_per_atom": 0.46, "unenhanced_sommerfeld_coefficient_mJ_per_K2_per_mol_of_atoms": 1.09, "density_g_per_cm3": 5.62, "volume_Å3_per_atom": 20.77, "magnetic_order": "none", "dimensions_of_bonding": 3, "is_polar": false, "nearest_neighbours_Å": {"Sc–N": 2.25, "Y–N": 2.4, "Y–In": 3.29}, "neighbours": {"Y": "2 N at 2.40 Å (180° apart), 4 Sc at 3.29 Å, 4 In at 3.29 Å and 4 Y at 3.40 Å", "Sc": "2 N at 2.25 Å (180° apart), 8 Y at 3.29 Å and 4 In at 3.40 Å", "In": "8 Y at 3.29 Å and 4 Sc at 3.40 Å [cuboctahedron]", "N": "2 Sc at 2.25 Å and 4 Y at 2.40 Å [NSc₂Y₄ octahedron]"}, "lowest_mixture_of_other_formulas": [{"formula": "Y3InN", "space_group": "Pm-3m", "share_of_atoms": 0.667, "formation_energy_eV_per_atom": -1.178, "structure_is_by_analogy": true}, {"formula": "Sc3InN", "space_group": "Pm-3m", "share_of_atoms": 0.333, "formation_energy_eV_per_atom": -1.271, "structure_is_from": "the Materials Project"}], "energy_above_that_mixture_meV_per_atom": 23}, "structure": {"cell": {"a": 4.802, "c": 4.503}, "sites": [["Y", "2e", 0, 0.5, 0.5], ["Sc", "1a", 0, 0, 0], ["In", "1c", 0.5, 0.5, 0], ["N", "1b", 0, 0, 0.5]], "relaxed_in": "r²SCAN", "before_relaxation": {"source": "a calculated one from the Alexandria database", "space_group": "P4/mmm", "cell": {"a": 4.828, "c": 4.515}, "sites": [["Y", "2e", 0, 0.5, 0.5], ["Sc", "1a", 0, 0, 0], ["In", "1c", 0.5, 0.5, 0], ["N", "1b", 0, 0, 0.5]]}}, "notes_on_the_results": {"notes": ["The formation energy is relative to hcp Y (ferromagnetic in r²SCAN, unlike the real metal; the moments lower that metal by about 40 meV per Y atom), hcp Sc (ferromagnetic in r²SCAN, unlike the real metal; the moments lower that metal by about 40 meV per Sc atom), tetragonal In and N₂ molecules.", "No lower state came from starting with parallel or opposed spins."]}, "run_times": {"relaxation_and_ground_state": ["The learned potential PET-MAD, first guess at the structure, which DFT may not use (5 atoms): 10 s on 4 vCPUs (Intel Xeon).", "r²SCAN single point, 12 runs: from 7 s (5 atoms, 320 k-points, light settings) to 22 s (10 atoms, 160 k-points, spin-polarised, light settings) on 4 vCPUs (AMD EPYC), summing to 2.3 min.", "r²SCAN relaxation (5 atoms, 360 k-points, 5 steps): 14 s on 4 vCPUs (AMD EPYC).", "r²SCAN single point with band energies (5 atoms, 384 k-points, bands at 210 k-points): 12 s on 4 vCPUs (AMD EPYC).", "Together these used 12 vCPU-minutes."]}}